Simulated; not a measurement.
{"formula": "BaSrPt2Sn4", "space_group": "Amm2", "property": "plasma frequency and Fermi velocity", "method": {"name": "r²SCAN", "program": "The DFT code and BoltzTraP2 26.3.1", "known_error": "In our tests on 28 metals, its plasma frequencies missed the measured ones by 13% in the median and were mostly too high, most of all in the magnets Fe and FeSn, at 1.7 and 2.6 times the measured."}, "notes": ["BoltzTraP2 interpolated the bands from 2889 irreducible k-points. The sums over the Fermi surface are at 300 K, without spin–orbit coupling. The plasma frequency is Drude's, unscreened. All electrons are taken to have one mean free path λ, which isn't calculated. Correlations that make electrons heavier are left out."], "structure": {"cell": {"a": 7.692, "b": 4.417, "c": 12.481}, "sites": [["Ba", "2a", 0, 0, 0], ["Sr", "2b", 0.5, 0, 0.1162], ["Pt", "2a", 0, 0, 0.2706], ["Pt", "2b", 0.5, 0, 0.8447], ["Sn", "4c", 0.2024, 0, 0.7164], ["Sn", "4c", 0.3013, 0, 0.3964]], "relaxed_in": "r²SCAN", "starting_structure": "a calculated one from the Open Quantum Materials Database"}, "values": {"plasma_frequency_eV": 4.21, "rms_fermi_velocity_1e5_m_per_s": 7.01, "resistivity_times_mean_free_path_1e-16_ohm_m2": 20.2, "lowest_plasma_frequency_eV": 3.55, "highest_plasma_frequency_eV": 4.72, "resistivity_times_mean_free_path_along_best_axis_1e-16_ohm_m2": 15.4, "resistivity_times_mean_free_path_along_worst_axis_1e-16_ohm_m2": 27.3}, "ground_state": {"method": "r²SCAN", "program": "dft", "energy_above_hull_meV_per_atom": 20, "magnetic_order": "none"}, "notes_on_the_results": {"notes": ["The plasma frequency is 4.72 eV along a, 4.28 along b and 3.55 along c, with a root mean square of 4.21. On their own k-mesh, these sums have 0.37 states per eV and atom at the Fermi level.", "The resistivity times λ is 15.4 × 10⁻¹⁶ Ω m² along a, 21.2 along b and 27.3 along c, with a harmonic mean of 20.2."]}, "run_times": {"this_property": ["r²SCAN single point with band energies (8 atoms, 240 k-points, bands at 83 k-points): 41 s on 4 vCPUs (AMD EPYC).", "r²SCAN single point with band energies, 9 runs (8 atoms, 240 k-points): from 20 s (bands at 320 k-points) to 55 s (bands at 1,444 k-points) on 16 vCPUs (AMD EPYC), summing to 4.6 min.", "BoltzTraP2, band interpolation and Boltzmann transport, 5 runs (8 atoms, 5 bands): from 8 s (83 irreducible k-points) to 70 s (2,889 irreducible k-points) on 4 vCPUs (AMD EPYC), summing to 1.9 min.", "Together these used 84 vCPU-minutes."]}}